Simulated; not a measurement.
{"formula": "AgCu3In4Te8", "space_group": "P1", "property": "Seebeck coefficient against doping and temperature", "of": {"carriers": "holes"}, "method": {"name": "Boltzmann equation at a constant relaxation time, on r²SCAN's bands with spin–orbit coupling and without rVV10", "program": "The DFT code and BoltzTraP2 26.3.1", "known_error": "In our tests on 18 doped crystals with gaps under 1 eV in r²SCAN, it missed 76 measured coefficients by 24 μV/K in the median, and nine in ten by under 100. Our checks add no k-points between the lines that a note describes, so a value can occasionally be off by several times what they show, above all where many bands cross near an edge, as in a supercell."}, "notes": ["The undoped values hang on the gap, and the coefficient above all on the assumption that electrons and holes have the same relaxation time. At 300 K they hold only for a perfect crystal, since a real one's defects can outnumber so few carriers.", "Each mass is that of one parabolic band with as many holes and the same conductivity or Seebeck coefficient. Those are of the holes alone, and count the undoped crystal's own among them.", "The values without an axis are for grains of all orientations side by side. In so low a symmetry the axes are the conductivity's principal ones, which are found anew at each doping and temperature.", "While one sign of carrier conducts, the coefficient depends on how the relaxation time changes with energy, and not on its length. The second set of values has scattering in proportion to the density of states, which in doped crystals missed measurements by more, nearly always falling short, and sometimes had the wrong sign.", "The highest power factor is sought among the dopings of 10¹⁷ to 10²¹ per cm³ that give the coefficient the carriers' own sign, and leave the Fermi level within 0.5 eV of the gap.", "Doping only moves the Fermi level in the static crystal's bands, which is crude at 10²¹ per cm³. Phonon drag and polarons are left out, and whether the crystal can be so doped or so heated isn't calculated.", "The remaining notes are on the crystal's structure and ground state.", "The ground state's two gaps alone don't show whether spin–orbit coupling has inverted the bands.", "r²SCAN+rVV10 puts Cu's and Ag's filled d levels too high, so such a compound's gap is typically 0.6 to 1.1 eV too narrow, and can close.", "With spin–orbit coupling a gap in r²SCAN+rVV10 is usually too narrow, unless the bands are inverted, so it needn't be nearer the real one than the gap without."], "caution": "Some of these results are doubtful; see the notes after them.", "values": {"net_doping_per_cm3": [1e+18, 1e+19, 1e+20, 1e+21], "seebeck_coefficient_microvolt_per_K": {"300 K": [445, 252, 96, 27], "600 K": [152, 340, 168, 60], "900 K": [-95, 255, 220, 88]}, "seebeck_coefficient_with_scattering_by_density_of_states_microvolt_per_K": {"300 K": [372, 200, 54, 1], "600 K": [-301, null, 105, 8], "900 K": [-171, -220, 89, 19]}, "seebeck_coefficient_by_axis_microvolt_per_K": {"best conducting": {"300 K": [443, 251, 95, 33], "600 K": [145, 339, 169, 63], "900 K": [-103, 252, 223, 90]}, "second": {"300 K": [445, 252, 96, 30], "600 K": [142, 340, 167, 62], "900 K": [-109, 247, 224, 89]}, "third": {"300 K": [447, 254, 96, 15], "600 K": [170, 341, 168, 52], "900 K": [-70, 267, 213, 82]}}, "conductivity_over_relaxation_time_1e18_per_ohm_m_s": {"300 K": [0.058, 0.57, 5.3, 34], "600 K": [0.098, 0.53, 4.9, 34], "900 K": [0.52, 0.6, 4.5, 33]}, "conductivity_over_relaxation_time_by_axis_1e18_per_ohm_m_s": {"best conducting": {"300 K": [0.059, 0.59, 5.4, 38], "600 K": [0.1, 0.54, 5.0, 37], "900 K": [0.55, 0.62, 4.6, 35]}, "second": {"300 K": [0.058, 0.57, 5.3, 37], "600 K": [0.1, 0.53, 4.9, 36], "900 K": [0.54, 0.6, 4.5, 35]}, "third": {"300 K": [0.056, 0.56, 5.2, 28], "600 K": [0.094, 0.52, 4.9, 29], "900 K": [0.48, 0.59, 4.4, 29]}}, "undoped_seebeck_coefficient_microvolt_per_K": {"300 K": -398, "600 K": -193, "900 K": -138}, "undoped_seebeck_coefficient_with_scattering_by_density_of_states_microvolt_per_K": {"300 K": -481, "600 K": -230, "900 K": -156}, "undoped_seebeck_coefficient_by_axis_microvolt_per_K": {"best conducting": {"300 K": -401, "600 K": -197, "900 K": -145}, "second": {"300 K": null, "600 K": -198, "900 K": -149}, "third": {"300 K": -388, "600 K": -183, "900 K": -115}}, "undoped_conductivity_over_relaxation_time_1e18_per_ohm_m_s": {"300 K": 0.003, "600 K": 0.14, "900 K": 0.58}, "undoped_conductivity_over_relaxation_time_by_axis_1e18_per_ohm_m_s": {"best conducting": {"300 K": 0.0031, "600 K": 0.14, "900 K": 0.61}, "second": {"300 K": null, "600 K": 0.14, "900 K": 0.61}, "third": {"300 K": 0.0028, "600 K": 0.13, "900 K": 0.53}}, "undoped_carriers_of_each_sign_per_cm3": {"300 K": 5500000000000000.0, "600 K": 3.4e+17, "900 K": 2.1e+18}, "fermi_level_below_the_valence_band_top_eV": {"300 K": [-0.06, 0.0, 0.11, 0.38], "600 K": [-0.19, -0.07, 0.08, 0.37], "900 K": [-0.27, -0.16, 0.03, 0.35]}, "conductivity_mass_in_electron_masses": {"300 K": [0.49, 0.49, 0.53, 0.82], "600 K": [0.54, 0.54, 0.57, 0.83], "900 K": [0.6, 0.6, 0.63, 0.86]}, "seebeck_mass_in_electron_masses": {"300 K": [0.69, 0.69, 0.73, 0.89], "600 K": [0.74, 0.74, 0.78, 1.0], "900 K": [0.8, 0.8, 0.83, 1.0]}, "highest_power_factor_over_relaxation_time_1e10_W_per_m_K2_s": {"300 K": 5.0, "600 K": 15, "900 K": 27}, "doping_at_that_power_factor_per_cm3": {"300 K": 5e+19, "600 K": 2e+20, "900 K": 4e+20}, "seebeck_coefficient_at_that_power_factor_microvolt_per_K": {"300 K": 132, "600 K": 125, "900 K": 130}, "gap_of_these_bands_eV": 0.3}, "structure": {"cell": {"a": 6.255, "b": 7.669, "c": 11.719, "alpha": 77.33, "beta": 74.52, "gamma": 65.94}, "sites": [["Ag", "1a", 0, 0, 0], ["Cu", "1a", -0.002, 0.5024, 0.4978], ["Cu", "1a", 0.7463, 0.1274, 0.3798], ["Cu", "1a", 0.7517, 0.6254, 0.8675], ["In", "1a", 0.2471, 0.3764, 0.1273], ["In", "1a", 0.2506, 0.8768, 0.6197], ["In", "1a", 0.5002, 0.2561, 0.7444], ["In", "1a", 0.4981, 0.7466, 0.2529], ["Te", "1a", 0.0875, 0.813, 0.4357], ["Te", "1a", 0.1013, 0.3305, 0.9322], ["Te", "1a", 0.3682, 0.2085, 0.5452], ["Te", "1a", 0.4005, 0.6872, 0.0475], ["Te", "1a", 0.6386, 0.064, 0.1994], ["Te", "1a", 0.6573, 0.5658, 0.6828], ["Te", "1a", 0.8674, 0.9218, 0.8163], ["Te", "1a", 0.8731, 0.4206, 0.3301]], "relaxed_in": "r²SCAN+rVV10", "starting_structure": "a calculated one from the Materials Project"}, "ground_state": {"method": "r²SCAN+rVV10", "program": "dft", "energy_above_hull_meV_per_atom": 2, "magnetic_order": "none"}, "notes_on_the_results": {"notes": ["The undoped crystal's own electrons and holes change the coefficient by 10 μV/K or more up to 10¹⁸ per cm³ at 600 K and up to 10¹⁹ at 900 K, and the second set's often at heavier doping and lower temperature too. Those values, of which some even have their sign reversed, hang on the gap, and on giving electrons and holes the same relaxation time. r²SCAN usually makes a gap too narrow. HSE06 gives these bands a gap of 0.75 eV.", "The bands have a gap of 0.30 eV, against a gap of 0.49 eV without spin–orbit coupling.", "Within 0.3 eV of their top, the valence bands have maxima at Γ (one valley, shared by 2 bands).", "The sums count the calculated bands' states within 1.2 eV of the band edges, with BoltzTraP2's limit on the Fermi function's argument (fd._FD_XMAX) set to 60. For the second set, our script finds the mean squared velocity at each energy in bins of 0.005 meV, on up to eight randomly shifted k-meshes.", "BoltzTraP2 interpolated the bands from 1,479 k-points that symmetry leaves distinct, and misses further points near the edges by about 1 meV. The crystal's lattice planes lie up to 11.2 Å apart, so each k-point near a band edge was put on a line of 12 across the zone, at right angles to those planes. As a check, the sums were repeated with lines of half as many, and with a Fourier series that is smoother from one line to the next, each time with other random shifts. That changes the given tables of Seebeck coefficients and conductivities by 4% or less, with a coefficient's size taken as at least 86 μV/K and at most 500. Any that it changes by over 5%, or doesn't give, is null, as is an axis's coefficient wherever its conductivity is. So is any mass or power factor that rests on one, or itself changes by over 10%, or whose best doping isn't settled."]}, "run_times": {"this_property": ["r²SCAN single point (16 atoms, 24 k-points): 39 s on 4 vCPUs (AMD EPYC).", "r²SCAN single point (16 atoms, 90 k-points): 39 s on 16 vCPUs (AMD EPYC).", "r²SCAN single point with band energies, 2 runs (16 atoms, 60 k-points): 21 s (bands at 7 k-points) and 2.0 min (bands at 172 k-points) on 16 vCPUs (AMD EPYC).", "r²SCAN+SOC single point with band energies, 6 runs (16 atoms, 40 k-points): from 1.7 min (bands at 46 k-points) to 3.4 min (bands at 127 k-points) on 16 vCPUs (AMD EPYC), summing to 15 min.", "r²SCAN+SOC single point with band energies, 7 runs (16 atoms, 40 k-points): from 4.2 min (bands at 145 k-points) to 12 min (bands at 144 k-points) on 16 vCPUs (Intel Xeon), summing to 42 min.", "BoltzTraP2, band interpolation and Boltzmann transport, 3 runs (16 atoms, 18 bands): from 60 s to 97 s (both of those: 1,479 irreducible k-points) on 4 vCPUs (Intel Xeon), summing to 4.0 min.", "BoltzTraP2, band interpolation and search for valleys (16 atoms, 18 bands, 474 irreducible k-points): 14 s on 4 vCPUs (AMD EPYC).", "Together these used 17 vCPU-hours."]}}